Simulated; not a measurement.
{"material": "amorphous Mg₀.₈Al₀.₂O₀.₆₇N₀.₂₉ on GaN", "family": "amorphous insulators on GaN and silicon carbide", "design": {"channel": "GaN", "host": "Mg", "guest": "Al", "share": 0.2, "nitrogen": 0.3}, "what": "one periodic stack of amorphous Mg₀.₈Al₀.₂O₀.₆₇N₀.₂₉ and GaN(0001), with two interfaces", "formula": "Al15Ga120Mg59H18N143O56", "method": "Quenched from the melt with the learned potential PET-MAD, and partly relaxed in r²SCAN with the channel's inner planes held. The barriers use this stack's line-up, HSE06 edges for the channel, and dielectric-dependent PBE0 edges for the vibrating glass. The channel is two mirrored halves, whose backs are capped with hydrogen and face each other across a gap.", "check_against_measurements": {"summary": "Barriers for holes were compared with 18 photoemission values from three groups, mostly of simple oxides on GaN. A change of insulator within one group's values was 0.63 eV off, against 1.03 eV for predicting no change, but among the metal oxides alone it was hardly better than predicting no change. Barriers for electrons failed the same check (1.6 eV off, no better than no change), and oxynitrides, the interface's own dipole and the other properties are unchecked.", "properties": {"barrier for holes": {"bar": "missed, with an error in a change of 0.63 eV, where 0.5 was allowed and predicting no change gives 1.03", "least_change_taken_as_resolved": "0.65 eV"}}, "failed": {"barrier for electrons": "an error in a change of 1.63 eV, against a bar of 0.50 and 1.60 for predicting no change"}}, "known_limit": "Against 12 measured cases on GaN and SiC, ten of this method's conduction edges were within about 0.8 eV, as often high as low. MgO's was about 3 eV too low, and that of an oxide of Al and Ti 1.5 eV too high. So a change in the barrier for electrons between insulators was no better than predicting none.", "caveats": ["By our own rule, a cell is partly crystallised if its cations' strongest Bragg peak is over half a perfect crystal's. Glassy ones have 0.15 to 0.4 of it, and some lie between.", "The hybrid's gaps of these glasses can miss those of real films by about 2 eV either way. Silica's is 9.9 eV against a measured 8.9 (Afanas'ev and Stesmans, 2000), and MgO's barriers on GaN are 2.3 eV for holes and 0.1 for electrons, against a measured 1.2 and 2.8 (Supardan and colleagues, 2019)."], "why_null": "On GaN, this method put the conduction edge about 3 eV too low for MgO, and 1.5 eV too high for an oxide of Al and Ti, so it gives no barrier for electrons for insulators like those.", "against_photoemission": "This very pair wasn't compared. In the check's MgO on GaN, the insulator's conduction edge over the channel's valence edge is 2.91 eV below one group's measured value, and the barrier for holes is 1.12 eV above one group's measured value. Nitrogen moves the valence edge, and this design may miss by another amount.", "quench_ps": 13.8, "partly_crystallised": false, "strongest_bragg_peak_of_the_cations": 0.281, "barriers_ev": {"electrons": null, "holes": 0.57}, "r2scan_gap_at_one_k_point_ev": 1.618, "largest_force_left_ev_angstrom": 0.048, "structure_from_learned_potential": {"lattice_angstrom": [[9.567, 5.524, 0.0], [-9.567, 5.524, 0.0], [0.0, 0.0, 48.227]], "sites_fractional": [["Ga", 0.001, 0.4977, 0.5825], ["Ga", 0.167, 0.8355, 0.5812], ["Ga", 0.9979, 0.9996, 0.5824], ["Ga", 0.1656, 0.3321, 0.5805], ["Ga", 0.3336, 0.6646, 0.5851], ["Ga", 0.3284, 0.1656, 0.5791], ["Ga", 0.5053, 0.5052, 0.5817], ["Ga", 0.6643, 0.8327, 0.5813], ["Ga", 0.4958, 0.9974, 0.5795], ["Ga", 0.6665, 0.3324, 0.5838], ["Ga", 0.8319, 0.6638, 0.5788], ["Ga", 0.8272, 0.1632, 0.5813], ["N", 0.1654, 0.6667, 0.5695], ["N", 0.3305, 0.9996, 0.5672], ["N", 0.1623, 0.1646, 0.5675], ["N", 0.3352, 0.4989, 0.5688], ["N", 0.4957, 0.8314, 0.5678], ["N", 0.5012, 0.3344, 0.5696], ["N", 0.667, 0.666, 0.5669], ["N", 0.8336, 0.0009, 0.568], ["N", 0.6627, 0.1671, 0.5685], ["N", 0.8325, 0.4949, 0.5688], ["N", 0.9999, 0.8337, 0.5685], ["N", 0.9971, 0.331, 0.5685], ["Ga", 0.1672, 0.6666, 0.5287], ["Ga", 0.3329, 0.9994, 0.5271], ["Ga", 0.1654, 0.1662, 0.5274], ["Ga", 0.334, 0.5007, 0.5283], ["Ga", 0.4991, 0.8322, 0.528], ["Ga", 0.5012, 0.3343, 0.5283], ["Ga", 0.6662, 0.6667, 0.5271], ["Ga", 0.8335, 0.0, 0.528], ["Ga", 0.6664, 0.1672, 0.5279], ["Ga", 0.8334, 0.4985, 0.528], ["Ga", 0.0006, 0.8342, 0.5278], ["Ga", 0.9995, 0.3331, 0.528], ["N", 0.0, 0.5, 0.5147], ["N", 0.1667, 0.8333, 0.5147], ["N", 0.0, 0.0, 0.5147], ["N", 0.1667, 0.3333, 0.5147], ["N", 0.3333, 0.6667, 0.5147], ["N", 0.3333, 0.1667, 0.5147], ["N", 0.5, 0.5, 0.5147], ["N", 0.6667, 0.8333, 0.5147], ["N", 0.5, 0.0, 0.5147], ["N", 0.6667, 0.3333, 0.5147], ["N", 0.8333, 0.6667, 0.5147], ["N", 0.8333, 0.1667, 0.5147], ["Ga", 0.0, 0.5, 0.4741], ["Ga", 0.1667, 0.8333, 0.4741], ["Ga", 0.0, 0.0, 0.4741], ["Ga", 0.1667, 0.3333, 0.4741], ["Ga", 0.3333, 0.6667, 0.4741], ["Ga", 0.3333, 0.1667, 0.4741], ["Ga", 0.5, 0.5, 0.4741], ["Ga", 0.6667, 0.8333, 0.4741], ["Ga", 0.5, 0.0, 0.4741], ["Ga", 0.6667, 0.3333, 0.4741], ["Ga", 0.8333, 0.6667, 0.4741], ["Ga", 0.8333, 0.1667, 0.4741], ["N", 0.1667, 0.6667, 0.4608], ["N", 0.3333, 1.0, 0.4608], ["N", 0.1667, 0.1667, 0.4608], ["N", 0.3333, 0.5, 0.4608], ["N", 0.5, 0.8333, 0.4608], ["N", 0.5, 0.3333, 0.4608], ["N", 0.6667, 0.6667, 0.4608], ["N", 0.8333, 1.0, 0.4608], ["N", 0.6667, 0.1667, 0.4608], ["N", 0.8333, 0.5, 0.4608], ["N", 0.0, 0.8333, 0.4608], ["N", 1.0, 0.3333, 0.4608], ["Ga", 0.1667, 0.6667, 0.4202], ["Ga", 0.3333, 1.0, 0.4202], ["Ga", 0.1667, 0.1667, 0.4202], ["Ga", 0.3333, 0.5, 0.4202], ["Ga", 0.5, 0.8333, 0.4202], ["Ga", 0.5, 0.3333, 0.4202], ["Ga", 0.6667, 0.6667, 0.4202], ["Ga", 0.8333, 1.0, 0.4202], ["Ga", 0.6667, 0.1667, 0.4202], ["Ga", 0.8333, 0.5, 0.4202], ["Ga", 0.0, 0.8333, 0.4202], ["Ga", 1.0, 0.3333, 0.4202], ["N", 0.0, 0.5, 0.4069], ["N", 0.1667, 0.8333, 0.4069], ["N", 0.0, 0.0, 0.4069], ["N", 0.1667, 0.3333, 0.4069], ["N", 0.3333, 0.6667, 0.4069], ["N", 0.3333, 0.1667, 0.4069], ["N", 0.5, 0.5, 0.4069], ["N", 0.6667, 0.8333, 0.4069], ["N", 0.5, 0.0, 0.4069], ["N", 0.6667, 0.3333, 0.4069], ["N", 0.8333, 0.6667, 0.4069], ["N", 0.8333, 0.1667, 0.4069], ["Ga", 0.0, 0.5, 0.3664], ["Ga", 0.1667, 0.8333, 0.3664], ["Ga", 0.0, 0.0, 0.3664], ["Ga", 0.1667, 0.3333, 0.3664], ["Ga", 0.3333, 0.6667, 0.3664], ["Ga", 0.3333, 0.1667, 0.3664], ["Ga", 0.5, 0.5, 0.3664], ["Ga", 0.6667, 0.8333, 0.3664], ["Ga", 0.5, 0.0, 0.3664], ["Ga", 0.6667, 0.3333, 0.3664], ["Ga", 0.8333, 0.6667, 0.3664], ["Ga", 0.8333, 0.1667, 0.3664], ["N", 0.1667, 0.6667, 0.3531], ["N", 0.3333, 1.0, 0.3531], ["N", 0.1667, 0.1667, 0.3531], ["N", 0.3333, 0.5, 0.3531], ["N", 0.5, 0.8333, 0.3531], ["N", 0.5, 0.3333, 0.3531], ["N", 0.6667, 0.6667, 0.3531], ["N", 0.8333, 1.0, 0.3531], ["N", 0.6667, 0.1667, 0.3531], ["N", 0.8333, 0.5, 0.3531], ["N", 0.0, 0.8333, 0.3531], ["N", 1.0, 0.3333, 0.3531], ["H", 0.3333, 1.0, 0.3319], ["H", 0.1667, 0.1667, 0.3319], ["H", 0.3333, 0.5, 0.3319], ["H", 0.5, 0.8333, 0.3319], ["H", 0.6667, 0.6667, 0.3319], ["H", 0.6667, 0.1667, 0.3319], ["H", 0.8333, 0.5, 0.3319], ["H", 0.0, 0.8333, 0.3319], ["H", 1.0, 0.3333, 0.3319], ["Ga", 0.0036, 0.5021, 0.002], ["Ga", 0.1716, 0.834, 0.0005], ["Ga", 0.0087, 0.0011, 0.0004], ["Ga", 0.1681, 0.3349, 0.9988], ["Ga", 0.3357, 0.6679, 0.0026], ["Ga", 0.3382, 0.1696, 0.0001], ["Ga", 0.5016, 0.5069, 0.9972], ["Ga", 0.6722, 0.8378, 0.0006], ["Ga", 0.5047, 0.0038, 0.0013], ["Ga", 0.6673, 0.3362, 0.0007], ["Ga", 0.8332, 0.6683, 0.9951], ["Ga", 0.8369, 0.1712, 0.0013], ["N", 0.1693, 0.6688, 0.0145], ["N", 0.3363, 0.0024, 0.0135], ["N", 0.1715, 0.17, 0.0132], ["N", 0.3339, 0.5002, 0.0137], ["N", 0.5038, 0.836, 0.0137], ["N", 0.5014, 0.3382, 0.013], ["N", 0.6705, 0.6698, 0.0126], ["N", 0.8404, 0.0041, 0.0131], ["N", 0.6699, 0.1703, 0.014], ["N", 0.8359, 0.5042, 0.0125], ["N", 0.0018, 0.831, 0.0125], ["N", 0.0035, 0.3356, 0.0141], ["Ga", 0.167, 0.6671, 0.0546], ["Ga", 0.3334, 0.0005, 0.054], ["Ga", 0.1674, 0.1675, 0.0537], ["Ga", 0.3338, 0.4992, 0.0537], ["Ga", 0.5009, 0.8337, 0.0542], ["Ga", 0.5, 0.3345, 0.0534], ["Ga", 0.6674, 0.6662, 0.0529], ["Ga", 0.8344, 0.0003, 0.0538], ["Ga", 0.6673, 0.1676, 0.0542], ["Ga", 0.8335, 0.5015, 0.0533], ["Ga", 0.9991, 0.8319, 0.0531], ["Ga", 0.0011, 0.3336, 0.0542], ["N", 0.0, 0.5, 0.0671], ["N", 0.1667, 0.8333, 0.0671], ["N", 0.0, 0.0, 0.0671], ["N", 0.1667, 0.3333, 0.0671], ["N", 0.3333, 0.6667, 0.0671], ["N", 0.3333, 0.1667, 0.0671], ["N", 0.5, 0.5, 0.0671], ["N", 0.6667, 0.8333, 0.0671], ["N", 0.5, 0.0, 0.0671], ["N", 0.6667, 0.3333, 0.0671], ["N", 0.8333, 0.6667, 0.0671], ["N", 0.8333, 0.1667, 0.0671], ["Ga", 0.0, 0.5, 0.1077], ["Ga", 0.1667, 0.8333, 0.1077], ["Ga", 0.0, 0.0, 0.1077], ["Ga", 0.1667, 0.3333, 0.1077], ["Ga", 0.3333, 0.6667, 0.1077], ["Ga", 0.3333, 0.1667, 0.1077], ["Ga", 0.5, 0.5, 0.1077], ["Ga", 0.6667, 0.8333, 0.1077], ["Ga", 0.5, 0.0, 0.1077], ["Ga", 0.6667, 0.3333, 0.1077], ["Ga", 0.8333, 0.6667, 0.1077], ["Ga", 0.8333, 0.1667, 0.1077], ["N", 0.1667, 0.6667, 0.121], ["N", 0.3333, 1.0, 0.121], ["N", 0.1667, 0.1667, 0.121], ["N", 0.3333, 0.5, 0.121], ["N", 0.5, 0.8333, 0.121], ["N", 0.5, 0.3333, 0.121], ["N", 0.6667, 0.6667, 0.121], ["N", 0.8333, 1.0, 0.121], ["N", 0.6667, 0.1667, 0.121], ["N", 0.8333, 0.5, 0.121], ["N", 0.0, 0.8333, 0.121], ["N", 1.0, 0.3333, 0.121], ["Ga", 0.1667, 0.6667, 0.1616], ["Ga", 0.3333, 1.0, 0.1616], ["Ga", 0.1667, 0.1667, 0.1616], ["Ga", 0.3333, 0.5, 0.1616], ["Ga", 0.5, 0.8333, 0.1616], ["Ga", 0.5, 0.3333, 0.1616], ["Ga", 0.6667, 0.6667, 0.1616], ["Ga", 0.8333, 1.0, 0.1616], ["Ga", 0.6667, 0.1667, 0.1616], ["Ga", 0.8333, 0.5, 0.1616], ["Ga", 0.0, 0.8333, 0.1616], ["Ga", 1.0, 0.3333, 0.1616], ["N", 0.0, 0.5, 0.1748], ["N", 0.1667, 0.8333, 0.1748], ["N", 0.0, 0.0, 0.1748], ["N", 0.1667, 0.3333, 0.1748], ["N", 0.3333, 0.6667, 0.1748], ["N", 0.3333, 0.1667, 0.1748], ["N", 0.5, 0.5, 0.1748], ["N", 0.6667, 0.8333, 0.1748], ["N", 0.5, 0.0, 0.1748], ["N", 0.6667, 0.3333, 0.1748], ["N", 0.8333, 0.6667, 0.1748], ["N", 0.8333, 0.1667, 0.1748], ["Ga", 0.0, 0.5, 0.2154], ["Ga", 0.1667, 0.8333, 0.2154], ["Ga", 0.0, 0.0, 0.2154], ["Ga", 0.1667, 0.3333, 0.2154], ["Ga", 0.3333, 0.6667, 0.2154], ["Ga", 0.3333, 0.1667, 0.2154], ["Ga", 0.5, 0.5, 0.2154], ["Ga", 0.6667, 0.8333, 0.2154], ["Ga", 0.5, 0.0, 0.2154], ["Ga", 0.6667, 0.3333, 0.2154], ["Ga", 0.8333, 0.6667, 0.2154], ["Ga", 0.8333, 0.1667, 0.2154], ["N", 0.1667, 0.6667, 0.2287], ["N", 0.3333, 1.0, 0.2287], ["N", 0.1667, 0.1667, 0.2287], ["N", 0.3333, 0.5, 0.2287], ["N", 0.5, 0.8333, 0.2287], ["N", 0.5, 0.3333, 0.2287], ["N", 0.6667, 0.6667, 0.2287], ["N", 0.8333, 1.0, 0.2287], ["N", 0.6667, 0.1667, 0.2287], ["N", 0.8333, 0.5, 0.2287], ["N", 0.0, 0.8333, 0.2287], ["N", 1.0, 0.3333, 0.2287], ["H", 0.3333, 1.0, 0.2498], ["H", 0.1667, 0.1667, 0.2498], ["H", 0.3333, 0.5, 0.2498], ["H", 0.5, 0.8333, 0.2498], ["H", 0.6667, 0.6667, 0.2498], ["H", 0.6667, 0.1667, 0.2498], ["H", 0.8333, 0.5, 0.2498], ["H", 0.0, 0.8333, 0.2498], ["H", 1.0, 0.3333, 0.2498], ["Mg", 0.3016, 0.866, 0.8005], ["Mg", 0.9263, 0.7993, 0.698], ["O", 0.6811, 0.0261, 0.8699], ["O", 0.8375, 0.6845, 0.8308], ["Mg", 0.7983, 0.1464, 0.6861], ["Mg", 0.9714, 0.9337, 0.8947], ["Mg", 0.5066, 0.6935, 0.9457], ["N", 0.661, 0.9229, 0.7677], ["O", 0.4757, 0.6831, 0.8075], ["Al", 0.6916, 0.3868, 0.7676], ["N", 0.6263, 0.9756, 0.6694], ["O", 0.024, 0.0044, 0.9614], ["N", 0.8127, 0.863, 0.724], ["Mg", 0.832, 0.3432, 0.945], ["O", 0.6652, 0.3331, 0.624], ["O", 0.3276, 0.3351, 0.6598], ["Mg", 0.0957, 0.3926, 0.735], ["N", 0.3597, 0.0337, 0.9075], ["Mg", 0.4229, 0.1519, 0.746], ["O", 0.9691, 0.0711, 0.8544], ["Mg", 0.8724, 0.9537, 0.7659], ["N", 0.212, 0.7292, 0.8731], ["Mg", 0.641, 0.6617, 0.8191], ["Mg", 0.737, 0.3536, 0.8909], ["N", 0.4949, 0.5137, 0.9583], ["Mg", 0.7622, 0.6685, 0.7451], ["O", 0.7836, 0.4844, 0.7965], ["Mg", 0.6434, 0.847, 0.8866], ["Mg", 0.4802, 0.3202, 0.6365], ["Mg", 0.3209, 0.6293, 0.8369], ["Mg", 0.0402, 0.5271, 0.8897], ["N", 0.6651, 0.8252, 0.619], ["Al", 0.1127, 0.6768, 0.6915], ["O", 0.2827, 0.7236, 0.7705], ["O", 0.7063, 0.2401, 0.757], ["Mg", 0.9756, 0.3767, 0.8409], ["Al", 0.1518, 0.1163, 0.8527], ["O", 0.785, 0.5052, 0.7395], ["N", 0.8335, 0.6709, 0.9552], ["O", 0.0418, 0.5118, 0.709], ["Mg", 0.8388, 0.3538, 0.7219], ["O", 0.1526, 0.0754, 0.6872], ["O", 0.6215, 0.4436, 0.9031], ["O", 0.0802, 0.7088, 0.8062], ["O", 0.8898, 0.0326, 0.9162], ["Al", 0.9047, 0.6709, 0.7991], ["Mg", 0.9897, 0.3097, 0.6343], ["O", 0.0231, 0.5065, 0.9626], ["O", 0.3261, 0.6655, 0.9633], ["Mg", 0.9971, 0.0996, 0.7018], ["O", 0.9243, 0.216, 0.7199], ["Mg", 0.6883, 0.8348, 0.6869], ["O", 0.8775, 0.7741, 0.776], ["Mg", 0.3605, 0.8482, 0.9442], ["O", 0.1597, 0.3259, 0.6189], ["O", 0.0015, 0.6621, 0.6625], ["O", 0.8409, 0.1804, 0.9626], ["Mg", 0.6511, 0.4904, 0.9456], ["O", 0.3195, 0.1545, 0.6175], ["Mg", 0.436, 0.2289, 0.884], ["Mg", 0.3819, 0.6057, 0.7714], ["O", 0.3195, 0.016, 0.7756], ["N", 0.3307, 0.6572, 0.6234], ["Mg", 0.2515, 0.9537, 0.6932], ["Mg", 0.012, 0.6714, 0.9453], ["Al", 0.6291, 0.8001, 0.7395], ["N", 0.1081, 0.9318, 0.8594], ["N", 0.2888, 0.7974, 0.676], ["Al", 0.2071, 0.8926, 0.8873], ["O", 0.1786, 0.86, 0.6214], ["Mg", 0.0418, 0.7119, 0.8476], ["Mg", 0.7196, 0.4522, 0.8373], ["O", 0.5192, 0.7846, 0.7121], ["O", 0.9974, 0.4864, 0.6216], ["Mg", 0.6803, 0.0225, 0.9438], ["Mg", 0.434, 0.4114, 0.7438], ["Al", 0.1584, 0.3086, 0.7932], ["N", 0.4146, 0.1274, 0.6655], ["Mg", 0.1789, 0.6871, 0.6384], ["Mg", 0.5096, 0.1628, 0.943], ["Mg", 0.2707, 0.8598, 0.745], ["O", 0.9825, 0.1532, 0.7858], ["Mg", 0.3541, 0.4015, 0.8429], ["Mg", 0.8412, 0.8545, 0.9463], ["Mg", 0.1458, 0.1683, 0.6413], ["Mg", 0.877, 0.1372, 0.8839], ["N", 0.1617, 0.3386, 0.9586], ["O", 0.7378, 0.8785, 0.821], ["Al", 0.6937, 0.6904, 0.6328], ["Mg", 0.5024, 0.8378, 0.6354], ["O", 0.8112, 0.1603, 0.6199], ["Mg", 0.6408, 0.1451, 0.6405], ["Al", 0.338, 0.0166, 0.6336], ["Mg", 0.6348, 0.1144, 0.8392], ["Al", 0.3381, 0.6872, 0.8926], ["N", 0.1611, 0.4466, 0.8175], ["Mg", 0.8487, 0.5104, 0.6381], ["O", 0.5629, 0.622, 0.7512], ["N", 0.8054, 0.7811, 0.6638], ["O", 0.3415, 0.1672, 0.9604], ["Mg", 0.9938, 0.1572, 0.9478], ["Mg", 0.3337, 0.3334, 0.9491], ["Mg", 0.9958, 0.6044, 0.7407], ["O", 0.2022, 0.5443, 0.9145], ["Mg", 0.5358, 0.0236, 0.8955], ["Mg", 0.8712, 0.8548, 0.8477], ["Mg", 0.3592, 0.1836, 0.797], ["O", 0.0574, 0.8312, 0.9133], ["Mg", 0.5745, 0.5629, 0.8786], ["O", 0.478, 1.0, 0.6187], ["O", 0.8948, 0.5039, 0.9156], ["Mg", 0.1891, 0.9894, 0.9426], ["N", 0.4514, 0.0146, 0.72], ["O", 0.0082, 0.3359, 0.8795], ["N", 0.2725, 0.2595, 0.8753], ["O", 0.5999, 0.2512, 0.8589], ["O", 0.6838, 0.1876, 0.9175], ["N", 0.0947, 0.7892, 0.719], ["O", 0.6634, 0.3335, 0.9621], ["O", 0.5575, 0.4857, 0.8392], ["N", 0.4871, 0.8235, 0.9137], ["Mg", 0.8312, 0.6415, 0.9064], ["Al", 0.5315, 0.1841, 0.6966], ["Mg", 0.9805, 0.8155, 0.6383], ["O", 0.7135, 0.2653, 0.6893], ["O", 0.9617, 0.1605, 0.6642], ["O", 0.6776, 0.8557, 0.9617], ["O", 0.002, 0.9968, 0.6211], ["Mg", 0.3363, 0.4864, 0.6354], ["N", 0.4462, 0.279, 0.7143], ["Al", 0.4652, 0.8881, 0.6928], ["O", 0.5306, 0.5162, 0.6221], ["N", 0.392, 0.5805, 0.8712], ["O", 0.1876, 0.83, 0.9617], ["Al", 0.3283, 0.2234, 0.685], ["Mg", 0.1194, 0.5632, 0.7901], ["O", 0.5079, 0.3171, 0.7723], ["Al", 0.5883, 0.8679, 0.8027], ["O", 0.2322, 0.2218, 0.8173], ["O", 0.4956, 0.9486, 0.8162], ["Mg", 0.8681, 0.2556, 0.7798], ["Mg", 0.6042, 0.0429, 0.7483], ["O", 0.8247, 0.6542, 0.6174], ["Mg", 0.8264, 0.9924, 0.6382], ["Mg", 0.8755, 0.081, 0.8214], ["Al", 0.1782, 0.5063, 0.9504], ["O", 0.9878, 0.443, 0.7621], ["N", 0.2524, 0.3961, 0.7601], ["O", 0.8172, 0.2203, 0.8198], ["N", 0.7678, 0.7614, 0.8856], ["O", 0.5122, 0.0078, 0.9629], ["Mg", 0.2084, 0.3946, 0.8882], ["O", 0.9021, 0.4989, 0.8573]]}, "structure_after_r2scan": {"lattice_angstrom": [[9.567, 5.524, 0.0], [-9.567, 5.524, 0.0], [0.0, 0.0, 48.227]], "sites_fractional": [["Ga", 0.0009, 0.4965, 0.5825], ["Ga", 0.1666, 0.8346, 0.5815], ["Ga", 0.9974, 0.9982, 0.5826], ["Ga", 0.1652, 0.3308, 0.5806], ["Ga", 0.3333, 0.6633, 0.5853], ["Ga", 0.3284, 0.1648, 0.5791], ["Ga", 0.5054, 0.5041, 0.5818], ["Ga", 0.6639, 0.8312, 0.5814], ["Ga", 0.4956, 0.9963, 0.5796], ["Ga", 0.6663, 0.3312, 0.5839], ["Ga", 0.8319, 0.6629, 0.5788], ["Ga", 0.8266, 0.1616, 0.5814], ["N", 0.1652, 0.666, 0.5697], ["N", 0.3303, 0.9986, 0.5674], ["N", 0.1621, 0.1634, 0.5676], ["N", 0.3351, 0.4976, 0.569], ["N", 0.4956, 0.8306, 0.5679], ["N", 0.5012, 0.3335, 0.5696], ["N", 0.6669, 0.6649, 0.5669], ["N", 0.8334, 0.9998, 0.5682], ["N", 0.6625, 0.166, 0.5686], ["N", 0.8324, 0.494, 0.5689], ["N", 0.9999, 0.8329, 0.5686], ["N", 0.9969, 0.3298, 0.5686], ["Ga", 0.1671, 0.6666, 0.5288], ["Ga", 0.3328, 0.9993, 0.5272], ["Ga", 0.1652, 0.1661, 0.5275], ["Ga", 0.3341, 0.5006, 0.5284], ["Ga", 0.499, 0.8321, 0.5281], ["Ga", 0.5012, 0.3344, 0.5283], ["Ga", 0.6661, 0.6666, 0.5272], ["Ga", 0.8335, 0.0, 0.5281], ["Ga", 0.6664, 0.1671, 0.528], ["Ga", 0.8333, 0.4983, 0.5281], ["Ga", 0.0006, 0.8342, 0.5279], ["Ga", 0.9994, 0.3329, 0.5281], ["N", 0.0, 0.5, 0.5147], ["N", 0.1667, 0.8333, 0.5147], ["N", 0.0, 0.0, 0.5147], ["N", 0.1667, 0.3333, 0.5147], ["N", 0.3333, 0.6667, 0.5147], ["N", 0.3333, 0.1667, 0.5147], ["N", 0.5, 0.5, 0.5147], ["N", 0.6667, 0.8333, 0.5147], ["N", 0.5, 0.0, 0.5147], ["N", 0.6667, 0.3333, 0.5147], ["N", 0.8333, 0.6667, 0.5147], ["N", 0.8333, 0.1667, 0.5147], ["Ga", 0.0, 0.5, 0.4741], ["Ga", 0.1667, 0.8333, 0.4741], ["Ga", 0.0, 0.0, 0.4741], ["Ga", 0.1667, 0.3333, 0.4741], ["Ga", 0.3333, 0.6667, 0.4741], ["Ga", 0.3333, 0.1667, 0.4741], ["Ga", 0.5, 0.5, 0.4741], ["Ga", 0.6667, 0.8333, 0.4741], ["Ga", 0.5, 0.0, 0.4741], ["Ga", 0.6667, 0.3333, 0.4741], ["Ga", 0.8333, 0.6667, 0.4741], ["Ga", 0.8333, 0.1667, 0.4741], ["N", 0.1667, 0.6667, 0.4608], ["N", 0.3333, 1.0, 0.4608], ["N", 0.1667, 0.1667, 0.4608], ["N", 0.3333, 0.5, 0.4608], ["N", 0.5, 0.8333, 0.4608], ["N", 0.5, 0.3333, 0.4608], ["N", 0.6667, 0.6667, 0.4608], ["N", 0.8333, 1.0, 0.4608], ["N", 0.6667, 0.1667, 0.4608], ["N", 0.8333, 0.5, 0.4608], ["N", 0.0, 0.8333, 0.4608], ["N", 1.0, 0.3333, 0.4608], ["Ga", 0.1667, 0.6667, 0.4202], ["Ga", 0.3333, 1.0, 0.4202], ["Ga", 0.1667, 0.1667, 0.4202], ["Ga", 0.3333, 0.5, 0.4202], ["Ga", 0.5, 0.8333, 0.4202], ["Ga", 0.5, 0.3333, 0.4202], ["Ga", 0.6667, 0.6667, 0.4202], ["Ga", 0.8333, 1.0, 0.4202], ["Ga", 0.6667, 0.1667, 0.4202], ["Ga", 0.8333, 0.5, 0.4202], ["Ga", 0.0, 0.8333, 0.4202], ["Ga", 1.0, 0.3333, 0.4202], ["N", 0.0, 0.5, 0.4069], ["N", 0.1667, 0.8333, 0.4069], ["N", 0.0, 0.0, 0.4069], ["N", 0.1667, 0.3333, 0.4069], ["N", 0.3333, 0.6667, 0.4069], ["N", 0.3333, 0.1667, 0.4069], ["N", 0.5, 0.5, 0.4069], ["N", 0.6667, 0.8333, 0.4069], ["N", 0.5, 0.0, 0.4069], ["N", 0.6667, 0.3333, 0.4069], ["N", 0.8333, 0.6667, 0.4069], ["N", 0.8333, 0.1667, 0.4069], ["Ga", 0.0, 0.5, 0.3664], ["Ga", 0.1667, 0.8333, 0.3664], ["Ga", 0.0, 0.0, 0.3664], ["Ga", 0.1667, 0.3333, 0.3664], ["Ga", 0.3333, 0.6667, 0.3664], ["Ga", 0.3333, 0.1667, 0.3664], ["Ga", 0.5, 0.5, 0.3664], ["Ga", 0.6667, 0.8333, 0.3664], ["Ga", 0.5, 0.0, 0.3664], ["Ga", 0.6667, 0.3333, 0.3664], ["Ga", 0.8333, 0.6667, 0.3664], ["Ga", 0.8333, 0.1667, 0.3664], ["N", 0.1667, 0.6667, 0.3531], ["N", 0.3333, 1.0, 0.3531], ["N", 0.1667, 0.1667, 0.3531], ["N", 0.3333, 0.5, 0.3531], ["N", 0.5, 0.8333, 0.3531], ["N", 0.5, 0.3333, 0.3531], ["N", 0.6667, 0.6667, 0.3531], ["N", 0.8333, 1.0, 0.3531], ["N", 0.6667, 0.1667, 0.3531], ["N", 0.8333, 0.5, 0.3531], ["N", 0.0, 0.8333, 0.3531], ["N", 1.0, 0.3333, 0.3531], ["H", 0.3333, 1.0, 0.3319], ["H", 0.1667, 0.1667, 0.3319], ["H", 0.3333, 0.5, 0.3319], ["H", 0.5, 0.8333, 0.3319], ["H", 0.6667, 0.6667, 0.3319], ["H", 0.6667, 0.1667, 0.3319], ["H", 0.8333, 0.5, 0.3319], ["H", 0.0, 0.8333, 0.3319], ["H", 1.0, 0.3333, 0.3319], ["Ga", 0.0015, 0.5009, 0.002], ["Ga", 0.1698, 0.8336, 0.0006], ["Ga", 0.007, 0.0006, 0.0006], ["Ga", 0.1668, 0.334, 0.999], ["Ga", 0.3335, 0.6672, 0.0025], ["Ga", 0.3367, 0.1691, 0.0], ["Ga", 0.5, 0.5068, 0.9973], ["Ga", 0.6698, 0.837, 0.0007], ["Ga", 0.5028, 0.0029, 0.0011], ["Ga", 0.6654, 0.335, 0.0008], ["Ga", 0.8304, 0.6676, 0.9953], ["Ga", 0.8353, 0.1705, 0.0013], ["N", 0.1674, 0.668, 0.0145], ["N", 0.3351, 0.0021, 0.0134], ["N", 0.1703, 0.1693, 0.0133], ["N", 0.3324, 0.5, 0.0138], ["N", 0.5017, 0.8353, 0.0137], ["N", 0.5001, 0.3376, 0.013], ["N", 0.6688, 0.6697, 0.0127], ["N", 0.8387, 0.0035, 0.0131], ["N", 0.6682, 0.1692, 0.014], ["N", 0.8342, 0.5032, 0.0125], ["N", 0.0003, 0.8306, 0.0125], ["N", 0.002, 0.3349, 0.0141], ["Ga", 0.1667, 0.667, 0.0545], ["Ga", 0.3334, 0.0005, 0.0539], ["Ga", 0.1673, 0.1674, 0.0537], ["Ga", 0.3336, 0.4992, 0.0537], ["Ga", 0.5006, 0.8336, 0.0541], ["Ga", 0.4997, 0.3345, 0.0534], ["Ga", 0.6671, 0.6662, 0.053], ["Ga", 0.8342, 0.0003, 0.0537], ["Ga", 0.667, 0.1674, 0.0541], ["Ga", 0.8332, 0.5014, 0.0532], ["Ga", 0.9989, 0.8318, 0.0531], ["Ga", 0.0009, 0.3336, 0.0542], ["N", 0.0, 0.5, 0.0671], ["N", 0.1667, 0.8333, 0.0671], ["N", 0.0, 0.0, 0.0671], ["N", 0.1667, 0.3333, 0.0671], ["N", 0.3333, 0.6667, 0.0671], ["N", 0.3333, 0.1667, 0.0671], ["N", 0.5, 0.5, 0.0671], ["N", 0.6667, 0.8333, 0.0671], ["N", 0.5, 0.0, 0.0671], ["N", 0.6667, 0.3333, 0.0671], ["N", 0.8333, 0.6667, 0.0671], ["N", 0.8333, 0.1667, 0.0671], ["Ga", 0.0, 0.5, 0.1077], ["Ga", 0.1667, 0.8333, 0.1077], ["Ga", 0.0, 0.0, 0.1077], ["Ga", 0.1667, 0.3333, 0.1077], ["Ga", 0.3333, 0.6667, 0.1077], ["Ga", 0.3333, 0.1667, 0.1077], ["Ga", 0.5, 0.5, 0.1077], ["Ga", 0.6667, 0.8333, 0.1077], ["Ga", 0.5, 0.0, 0.1077], ["Ga", 0.6667, 0.3333, 0.1077], ["Ga", 0.8333, 0.6667, 0.1077], ["Ga", 0.8333, 0.1667, 0.1077], ["N", 0.1667, 0.6667, 0.121], ["N", 0.3333, 1.0, 0.121], ["N", 0.1667, 0.1667, 0.121], ["N", 0.3333, 0.5, 0.121], ["N", 0.5, 0.8333, 0.121], ["N", 0.5, 0.3333, 0.121], ["N", 0.6667, 0.6667, 0.121], ["N", 0.8333, 1.0, 0.121], ["N", 0.6667, 0.1667, 0.121], ["N", 0.8333, 0.5, 0.121], ["N", 0.0, 0.8333, 0.121], ["N", 1.0, 0.3333, 0.121], ["Ga", 0.1667, 0.6667, 0.1616], ["Ga", 0.3333, 1.0, 0.1616], ["Ga", 0.1667, 0.1667, 0.1616], ["Ga", 0.3333, 0.5, 0.1616], ["Ga", 0.5, 0.8333, 0.1616], ["Ga", 0.5, 0.3333, 0.1616], ["Ga", 0.6667, 0.6667, 0.1616], ["Ga", 0.8333, 1.0, 0.1616], ["Ga", 0.6667, 0.1667, 0.1616], ["Ga", 0.8333, 0.5, 0.1616], ["Ga", 0.0, 0.8333, 0.1616], ["Ga", 1.0, 0.3333, 0.1616], ["N", 0.0, 0.5, 0.1748], ["N", 0.1667, 0.8333, 0.1748], ["N", 0.0, 0.0, 0.1748], ["N", 0.1667, 0.3333, 0.1748], ["N", 0.3333, 0.6667, 0.1748], ["N", 0.3333, 0.1667, 0.1748], ["N", 0.5, 0.5, 0.1748], ["N", 0.6667, 0.8333, 0.1748], ["N", 0.5, 0.0, 0.1748], ["N", 0.6667, 0.3333, 0.1748], ["N", 0.8333, 0.6667, 0.1748], ["N", 0.8333, 0.1667, 0.1748], ["Ga", 0.0, 0.5, 0.2154], ["Ga", 0.1667, 0.8333, 0.2154], ["Ga", 0.0, 0.0, 0.2154], ["Ga", 0.1667, 0.3333, 0.2154], ["Ga", 0.3333, 0.6667, 0.2154], ["Ga", 0.3333, 0.1667, 0.2154], ["Ga", 0.5, 0.5, 0.2154], ["Ga", 0.6667, 0.8333, 0.2154], ["Ga", 0.5, 0.0, 0.2154], ["Ga", 0.6667, 0.3333, 0.2154], ["Ga", 0.8333, 0.6667, 0.2154], ["Ga", 0.8333, 0.1667, 0.2154], ["N", 0.1667, 0.6667, 0.2287], ["N", 0.3333, 1.0, 0.2287], ["N", 0.1667, 0.1667, 0.2287], ["N", 0.3333, 0.5, 0.2287], ["N", 0.5, 0.8333, 0.2287], ["N", 0.5, 0.3333, 0.2287], ["N", 0.6667, 0.6667, 0.2287], ["N", 0.8333, 1.0, 0.2287], ["N", 0.6667, 0.1667, 0.2287], ["N", 0.8333, 0.5, 0.2287], ["N", 0.0, 0.8333, 0.2287], ["N", 1.0, 0.3333, 0.2287], ["H", 0.3333, 1.0, 0.2498], ["H", 0.1667, 0.1667, 0.2498], ["H", 0.3333, 0.5, 0.2498], ["H", 0.5, 0.8333, 0.2498], ["H", 0.6667, 0.6667, 0.2498], ["H", 0.6667, 0.1667, 0.2498], ["H", 0.8333, 0.5, 0.2498], ["H", 0.0, 0.8333, 0.2498], ["H", 1.0, 0.3333, 0.2498], ["Mg", 0.288, 0.8544, 0.8004], ["Mg", 0.9186, 0.7913, 0.699], ["O", 0.6677, 0.0149, 0.8698], ["O", 0.8255, 0.6728, 0.8315], ["Mg", 0.794, 0.1405, 0.6865], ["Mg", 0.9623, 0.935, 0.8942], ["Mg", 0.5021, 0.6928, 0.9455], ["N", 0.6487, 0.9082, 0.7681], ["O", 0.4628, 0.6693, 0.8078], ["Al", 0.6832, 0.3772, 0.7679], ["N", 0.6228, 0.9694, 0.6697], ["O", 0.0204, 0.0033, 0.9617], ["N", 0.7993, 0.8459, 0.7248], ["Mg", 0.8271, 0.3396, 0.9447], ["O", 0.6641, 0.3304, 0.6241], ["O", 0.3268, 0.333, 0.6603], ["Mg", 0.0879, 0.3841, 0.7358], ["N", 0.3489, 0.0246, 0.9082], ["Mg", 0.4225, 0.1432, 0.7465], ["O", 0.9558, 0.06, 0.8556], ["Mg", 0.8608, 0.9411, 0.7665], ["N", 0.1973, 0.72, 0.8742], ["Mg", 0.6284, 0.6497, 0.8202], ["Mg", 0.724, 0.3469, 0.8911], ["N", 0.493, 0.5144, 0.9584], ["Mg", 0.7509, 0.6561, 0.7459], ["O", 0.7729, 0.4731, 0.797], ["Mg", 0.6234, 0.8307, 0.8849], ["Mg", 0.4806, 0.3185, 0.6369], ["Mg", 0.3093, 0.616, 0.837], ["Mg", 0.0282, 0.5189, 0.8902], ["N", 0.6646, 0.8229, 0.6191], ["Al", 0.1069, 0.6701, 0.6919], ["O", 0.2685, 0.7106, 0.7705], ["O", 0.6954, 0.2288, 0.7573], ["Mg", 0.9618, 0.366, 0.8416], ["Al", 0.1397, 0.1063, 0.8528], ["O", 0.7782, 0.4962, 0.74], ["N", 0.8291, 0.6694, 0.9555], ["O", 0.0364, 0.5055, 0.7097], ["Mg", 0.833, 0.3475, 0.7225], ["O", 0.1507, 0.0719, 0.6865], ["O", 0.59, 0.4135, 0.9043], ["O", 0.0678, 0.6971, 0.8068], ["O", 0.8814, 0.0292, 0.9171], ["Al", 0.8925, 0.6592, 0.8], ["Mg", 0.9881, 0.307, 0.6343], ["O", 0.0189, 0.5038, 0.9627], ["O", 0.321, 0.6634, 0.9634], ["Mg", 0.9999, 0.1019, 0.7013], ["O", 0.9182, 0.2076, 0.7202], ["Mg", 0.6831, 0.8265, 0.6875], ["O", 0.8659, 0.7623, 0.7768], ["Mg", 0.3547, 0.8466, 0.9438], ["O", 0.1584, 0.3228, 0.619], ["O", 0.9981, 0.6563, 0.6625], ["O", 0.8381, 0.1792, 0.9627], ["Mg", 0.6467, 0.4861, 0.9453], ["O", 0.3198, 0.1538, 0.6174], ["Mg", 0.4251, 0.2222, 0.8849], ["Mg", 0.3695, 0.592, 0.7718], ["O", 0.3089, 0.0059, 0.7754], ["N", 0.3297, 0.6546, 0.6236], ["Mg", 0.2468, 0.947, 0.6931], ["Mg", 0.0079, 0.6686, 0.946], ["Al", 0.6174, 0.7857, 0.7399], ["N", 0.0954, 0.9219, 0.8595], ["N", 0.2833, 0.7894, 0.6766], ["Al", 0.1955, 0.8852, 0.8875], ["O", 0.1782, 0.8588, 0.6217], ["Mg", 0.0304, 0.7027, 0.8481], ["Mg", 0.7065, 0.4391, 0.8375], ["O", 0.5118, 0.7748, 0.712], ["O", 0.996, 0.4834, 0.6215], ["Mg", 0.6782, 0.021, 0.9434], ["Mg", 0.4235, 0.3987, 0.7444], ["Al", 0.145, 0.296, 0.7939], ["N", 0.4125, 0.1232, 0.6655], ["Mg", 0.1776, 0.6843, 0.639], ["Mg", 0.5054, 0.161, 0.9427], ["Mg", 0.2644, 0.8515, 0.7448], ["O", 0.9687, 0.1413, 0.7868], ["Mg", 0.3436, 0.3895, 0.8438], ["Mg", 0.837, 0.8543, 0.9463], ["Mg", 0.1454, 0.1653, 0.6414], ["Mg", 0.8604, 0.1289, 0.8848], ["N", 0.1599, 0.337, 0.959], ["O", 0.7232, 0.8656, 0.822], ["Al", 0.6938, 0.6883, 0.633], ["Mg", 0.5017, 0.8349, 0.6356], ["O", 0.8097, 0.1575, 0.6199], ["Mg", 0.6393, 0.1423, 0.6407], ["Al", 0.3375, 0.0157, 0.6334], ["Mg", 0.6189, 0.102, 0.8392], ["Al", 0.3259, 0.6795, 0.8929], ["N", 0.1471, 0.4344, 0.8181], ["Mg", 0.8476, 0.5081, 0.638], ["O", 0.5501, 0.608, 0.7516], ["N", 0.8034, 0.7775, 0.664], ["O", 0.3382, 0.1655, 0.9606], ["Mg", 0.9914, 0.1561, 0.9478], ["Mg", 0.3325, 0.3328, 0.9488], ["Mg", 0.9903, 0.5983, 0.7413], ["O", 0.1916, 0.5361, 0.9147], ["Mg", 0.5254, 0.0155, 0.8955], ["Mg", 0.8601, 0.8432, 0.8481], ["Mg", 0.3461, 0.173, 0.7969], ["O", 0.0459, 0.8284, 0.9136], ["Mg", 0.5632, 0.5498, 0.8802], ["O", 0.4773, 0.9982, 0.6187], ["O", 0.8823, 0.5002, 0.9159], ["Mg", 0.1843, 0.9874, 0.9424], ["N", 0.447, 0.006, 0.7199], ["O", 0.996, 0.3272, 0.8803], ["N", 0.2575, 0.2478, 0.876], ["O", 0.5869, 0.24, 0.859], ["O", 0.6787, 0.1808, 0.9171], ["N", 0.088, 0.7829, 0.719], ["O", 0.6601, 0.3303, 0.9623], ["O", 0.5463, 0.4744, 0.8404], ["N", 0.4764, 0.8165, 0.9136], ["Mg", 0.839, 0.6528, 0.9075], ["Al", 0.5267, 0.1756, 0.6969], ["Mg", 0.9794, 0.8132, 0.639], ["O", 0.7087, 0.2587, 0.6895], ["O", 0.9594, 0.1591, 0.6643], ["O", 0.673, 0.8543, 0.9619], ["O", 0.0006, 0.9946, 0.6213], ["Mg", 0.3357, 0.4834, 0.6354], ["N", 0.4413, 0.2695, 0.7148], ["Al", 0.4597, 0.8795, 0.6929], ["O", 0.5302, 0.5141, 0.6222], ["N", 0.3831, 0.5734, 0.8718], ["O", 0.1826, 0.8284, 0.9619], ["Al", 0.3276, 0.2191, 0.685], ["Mg", 0.1065, 0.5517, 0.7908], ["O", 0.4996, 0.3067, 0.773], ["Al", 0.5747, 0.8543, 0.803], ["O", 0.2194, 0.2099, 0.8177], ["O", 0.481, 0.9339, 0.8165], ["Mg", 0.857, 0.2455, 0.7807], ["Mg", 0.6008, 0.0319, 0.7477], ["O", 0.8252, 0.6531, 0.6173], ["Mg", 0.8247, 0.9895, 0.6385], ["Mg", 0.8605, 0.0688, 0.8225], ["Al", 0.174, 0.5038, 0.9506], ["O", 0.9768, 0.4316, 0.7625], ["N", 0.2412, 0.3813, 0.761], ["O", 0.8035, 0.2092, 0.8205], ["N", 0.7551, 0.7515, 0.8864], ["O", 0.5085, 0.0057, 0.9627], ["Mg", 0.1958, 0.3849, 0.8889], ["O", 0.8879, 0.487, 0.858]]}, "definitions": "The barrier for holes is the channel's valence edge less the insulator's, and that for electrons is the insulator's conduction edge less the channel's. By our own rule, the glass's valence edge passes over one filled level for every 20 anions, which in oxides usually puts it 0.2 to 0.7 eV under the highest, and with nitrogen can put it further. Its conduction edge passes over up to as many empty levels that are spread over fewer than ten atoms.", "run_times": ["r²SCAN and HSE06 on the channel's crystal (4 atoms): 11 s on 16 vCPUs (Intel Xeon).", "melt, quench and vibrations of the glass with PET-MAD, 6 runs (137 atoms): 3,003 to 3,242 s each on 4 vCPUs (AMD EPYC).", "r²SCAN relaxation of the glass in the DFT code, 6 runs (137 atoms): 147 to 644 s each on 16 vCPUs (Intel Xeon).", "levels of the glass in the DFT code, once with HSE06 and twice with dielectric-dependent PBE0, 6 runs (137 atoms): 400 to 563 s each on 16 vCPUs (Intel Xeon).", "melt and quench of the insulator on the channel with PET-MAD, 10 runs (321 atoms): 620 to 3,644 s each on 16 vCPUs (AMD EPYC, Intel Xeon).", "r²SCAN relaxation of the stack in the DFT code, 10 runs (411 atoms): 409 to 1,240 s each on 16 vCPUs (Intel Xeon)."]}